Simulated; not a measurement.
{"formula": "Ca4Pt2Au", "space_group": "R-3m", "property": "optical response and colour of a metal", "method": {"name": "r²SCAN", "program": "dft", "known_error": "In our tests on 21 metals, its reflectance near 633 nm missed the measured one by 4 percentage points in the median, but by 19 to 28 in copper, TiN and AuAl₂, and in an earlier test by 38 in VN."}, "notes": ["The spectrum is that of independent particles, without local fields or spin–orbit coupling. The free electrons' damping isn't calculated, but taken as 0.1 eV. The transitions between bands are smeared by 0.1 eV, and their lifetimes, which would smooth peaks and dips, are left out.", "A reflectance is a flat surface's at normal incidence, and the colour is that of its mirror reflection in daylight. They and ε are means over polarisations. The film is free-standing and has that mean ε, and the sunlight is AM1.5G. The sphere is far smaller than the wavelength, and a value for a range is a mean over photon energy. The dip is the lowest clear local minimum from 390 to 750 nm, and its place is only rough.", "The lowest plasmon is taken as the first energy at which ε₁ rises through zero with an ε₂ under 2, or under 5 if that zero is sharp. The strongest peak of energy loss can lie far higher."], "structure": {"cell": {"a": 4.956, "c": 24.249}, "sites": [["Ca", "6c", 0, 0, 0.1267], ["Ca", "6c", 0, 0, 0.3774], ["Pt", "6c", 0, 0, 0.2506], ["Au", "3a", 0, 0, 0]], "relaxed_in": "r²SCAN", "starting_structure": "a calculated one from the Alexandria database"}, "values": {"unscreened_plasma_energy_of_free_electrons_eV": 3.31, "least_unscreened_plasma_energy_over_polarisations_eV": 3.2, "polarisation_of_plasmon_and_onset": "none, as they are those of the mean ε", "lowest_plasmon_eV": 5.92, "interband_onset_eV": null, "reflectance_percent": {"450 nm": 42, "550 nm": 43, "633 nm": 45, "650 nm": 49}, "permittivity_at_633_nm": {"ε1": -2.1, "ε2": 8.6}, "dip_in_reflectance": {"wavelength_nm": 580, "reflectance_percent": 41}, "interband_ε2": {"0.5 eV": 46, "0.75 eV": 62, "1 eV": 39, "1.25 eV": 21, "1.5 eV": 14, "2 eV": 8.5, "3 eV": 9.1, "5 eV": 4.9}, "plasmonic_quality_−ε1/ε2_at_633_nm": 0.25, "colour_CIELAB": {"L*": 72, "a*": -3, "b*": -1, "C*": 3}, "sunlight_absorbed_by_an_opaque_piece_percent": 42, "daylight_through_a_10_nm_film_percent": 39, "width_of_hyperbolic_range_eV": 0.0, "absorption_of_a_small_sphere_in_water_um2_per_um3": {"400 to 700 nm": 26, "700 to 1350 nm": 7.4}, "mean_interband_ε2_from_800_to_2500_nm": 37}, "ground_state": {"method": "r²SCAN", "program": "dft", "energy_above_hull_meV_per_atom": 40, "magnetic_order": "none"}, "notes_on_the_results": {"notes": ["The free electrons' plasma energy is 3.31 eV (3.4 across c and 3.2 along c). The mean ε₁ first rises through zero at 0.52 eV, but with an ε₂ of 54 that is too damped to count as a plasmon. The lowest zero that is sharp, or has little loss, is the plasmon at 5.92 eV. By axis, the lowest plasmons are: 5.91 eV (a zero at 0.54 eV is too damped) across c and 5.96 eV (a zero at 0.48 eV is too damped) along c.", "Up to 8 eV, the mean ε₂ of the transitions between bands has local peaks of 63 at 0.8 eV, 12 at 2.4 eV, 5.4 at 5.2 eV and 4.9 at 6.4 eV. It is already over 1 at 0.3 eV, the lowest energy that is looked at, so no onset is given. A clear window, in which it stays under 1 just above the plasmon, is looked for only where the plasmon lies under 5 eV.", "At 633 nm, depending on the polarisation, it reflects 43% across c and 50% along c, a contrast of 7 points.", "Between 0.5 and 5 eV, a small sphere of it in water absorbs with its most prominent peak at 3.88 eV, where its cross-section for each volume is 78 μm² per μm³ and ε is −1.5 + 3.6i for the polarisation that absorbs most. The sphere's plasmon needs ε₁ near −3.5 and a small ε₂.", "From 2.07 eV to 2.38 eV, ε₁ is negative for one polarisation and positive for another, and that is the widest of several such stretches. But to count as hyperbolic it has to be larger in size than ε₂ in both, and no such range is 0.05 eV wide. Within that stretch it comes nearest at 2.29 eV, where ε is 1.6 + 11i across c and −1.9 + 13i along c."]}, "run_times": {"this_property": ["r²SCAN single point with independent-particle optics (7 atoms, 392 k-points, 128 bands, k·p interpolation between the k-points): 79 s on 4 vCPUs (AMD EPYC)."]}}